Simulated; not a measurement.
{"formula": "Tl2HgSnSe4", "space_group": "I-42m", "property": "band gap under pressure", "method": {"name": "r²SCAN+rVV10, from cells of slightly less and more volume with the shape and atoms relaxed, at 0 K", "program": "dft", "known_error": "In our tests of r²SCAN on nine mostly stiff crystals without moments, the gap's dE/d ln V was on average 1.0 eV from the measured one and its dE/dP 7 meV per GPa, though a soft crystal's error per GPa can be many times that."}, "notes": ["The slopes leave out spin–orbit coupling, which can change them.", "The remaining notes are on the crystal's structure and ground state.", "Without spin–orbit coupling, a narrow gap in r²SCAN+rVV10 of a compound of Sb, Te, Hg or Tl can be too wide as well as too narrow."], "structure": {"cell": {"a": 8.029, "c": 6.931}, "sites": [["Tl", "4c", 0, 0.5, 0], ["Hg", "2a", 0, 0, 0], ["Sn", "2b", 0, 0, 0.5], ["Se", "8i", 0.1749, 0.1749, 0.2681]], "relaxed_in": "r²SCAN+rVV10", "starting_structure": "a calculated one from the Materials Project"}, "values": {"gap_slope_with_pressure_meV_per_GPa": -174, "gap_slope_with_log_volume_eV": 5.33, "least_direct_gap_slope_with_log_volume_eV": 2.86, "hydrostatic_bulk_modulus_GPa": 30.7}, "ground_state": {"method": "r²SCAN+rVV10", "program": "dft", "energy_above_hull_meV_per_atom": 0, "band_gap_eV": 0.81, "band_gap_with_spin_orbit_eV": 0.72, "magnetic_order": "none"}, "notes_on_the_results": {"notes": ["With 2% less and more volume (steps of 0.02 in ln V), and the shape and atoms relaxed, the pressure changes by +0.64 and −0.58 GPa, which is a bulk modulus of 30.7 GPa. Each 1% of volume changes a by 0.39% and c by 0.21%.", "The r²SCAN+rVV10 gap changes by −109 meV when squeezed and by +104 meV when stretched, so dE/d ln V is 5.33 eV and dE/dP is −173.7 meV per GPa.", "The least direct gap changes by −59 meV when squeezed and by +55 meV when stretched, so its dE/d ln V is 2.86 eV and its dE/dP is −93.2 meV per GPa."]}, "run_times": {"this_property": ["r²SCAN+rVV10 relaxation in a fixed cell, 5 runs (8 atoms, 192 k-points): from 7 s (1 step) to 19 s (3 steps) on 16 vCPUs, summing to 61 s.", "r²SCAN+rVV10 single point with band energies, 3 runs (8 atoms, 5×5×5 k-mesh, bands at 40 k-points): 20 to 24 s each on 4 vCPUs (AMD EPYC), summing to 65 s.", "Together these used 21 vCPU-minutes."]}}